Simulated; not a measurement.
{"formula": "La4ScMg3", "space_group": "P4/mmm", "property": "optical response and colour of a metal", "method": {"name": "r²SCAN", "program": "dft", "known_error": "In our tests on 21 metals, its reflectance near 633 nm missed the measured one by 4 percentage points in the median, but by 19 to 28 in copper, TiN and AuAl₂, and in an earlier test by 38 in VN."}, "notes": ["The spectrum is that of independent particles, without local fields or spin–orbit coupling. The free electrons' damping isn't calculated, but taken as 0.1 eV. The transitions between bands are smeared by 0.1 eV, and their lifetimes, which would smooth peaks and dips, are left out.", "A reflectance is a flat surface's at normal incidence, and the colour is that of its mirror reflection in daylight. They and ε are means over polarisations. The film is free-standing and has that mean ε, and the sunlight is AM1.5G. The sphere is far smaller than the wavelength, and a value for a range is a mean over photon energy.", "r²SCAN misplaces the f levels of La, so the transitions from or to them are unreliable.", "The lowest plasmon is taken as the first energy at which ε₁ rises through zero with an ε₂ under 2, or under 5 if that zero is sharp. The strongest peak of energy loss can lie far higher. Over 8 eV ε₁ often grazes zero, so the plasmon can be many eV wide, and another zero could have counted. Its energy hasn't been tested against measurement."], "structure": {"cell": {"a": 3.954, "c": 16.114}, "sites": [["La", "2g", 0, 0, 0.1272], ["La", "2g", 0, 0, 0.3746], ["Sc", "1c", 0.5, 0.5, 0], ["Mg", "1d", 0.5, 0.5, 0.5], ["Mg", "2h", 0.5, 0.5, 0.2491]], "relaxed_in": "r²SCAN", "starting_structure": "a calculated one from the Alexandria database"}, "values": {"unscreened_plasma_energy_of_free_electrons_eV": 2.73, "least_unscreened_plasma_energy_over_polarisations_eV": 1.83, "polarisation_of_plasmon_and_onset": "across c", "lowest_plasmon_eV": 10.51, "interband_onset_eV": null, "reflectance_percent": {"450 nm": 56, "550 nm": 59, "633 nm": 60, "650 nm": 59}, "permittivity_at_633_nm": {"ε1": -5.7, "ε2": 20}, "interband_ε2": {"0.5 eV": 58, "0.75 eV": 42, "1 eV": 39, "1.25 eV": 32, "1.5 eV": 28, "2 eV": 19, "3 eV": 11, "5 eV": 3.7}, "plasmonic_quality_−ε1/ε2_at_633_nm": 0.29, "colour_CIELAB": {"L*": 81, "a*": 2, "b*": 2, "C*": 3}, "sunlight_absorbed_by_an_opaque_piece_percent": 39, "daylight_through_a_10_nm_film_percent": 27, "width_of_hyperbolic_range_eV": 0.0, "absorption_of_a_small_sphere_in_water_um2_per_um3": {"400 to 700 nm": 19, "700 to 1350 nm": 5.1}, "mean_interband_ε2_from_800_to_2500_nm": 38}, "ground_state": {"method": "r²SCAN", "program": "dft", "energy_above_hull_meV_per_atom": 33, "magnetic_order": "none"}, "notes_on_the_results": {"notes": ["The free electrons' plasma energy is 2.73 eV (3.1 across c and 1.8 along c). The plasmon is given for light polarised across c, where the crystal conducts best. That polarisation's ε₁ first rises through zero at 0.88 eV, but with an ε₂ of 38 that is too damped to count as a plasmon. The lowest zero that is sharp, or has little loss, is the plasmon at 10.51 eV.", "For light polarised across c, the ε₂ of the transitions between bands is already over 1 at 0.3 eV, the lowest energy that is looked at, so no onset is given. A clear window, in which it stays under 1 just above the plasmon, is looked for only where the plasmon lies under 5 eV.", "At 633 nm, depending on the polarisation, it reflects 61% across c and 57% along c, a contrast of 4 points.", "Between 0.5 and 5 eV, a small sphere of it in water absorbs with its most prominent peak at 4.76 eV, where its cross-section for each volume is 132 μm² per μm³ and ε is −2.2 + 3.2i for the polarisation that absorbs most. The sphere's plasmon needs ε₁ near −3.5 and a small ε₂.", "From 0.72 eV to 0.87 eV, ε₁ is negative for one polarisation and positive for another, and that is the widest of several such stretches. But to count as hyperbolic it has to be larger in size than ε₂ in both, and no such range is 0.05 eV wide. Within that stretch it comes nearest at 0.74 eV, where ε is −1.0 + 42i across c and 1.2 + 47i along c."]}, "run_times": {"this_property": ["r²SCAN single point with independent-particle optics (8 atoms, 256 k-points, 128-point k-mesh for the optics, 165 bands, k·p interpolation between the k-points): 89 s on 4 vCPUs (AMD EPYC)."]}}